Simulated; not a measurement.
{"material": "amorphous Hf₀.₇Si₀.₃O₂ on InGaAs₂", "family": "amorphous insulators on silicon, germanium and other cubic channels", "design": {"channel": "InGaAs2", "host": "Hf", "guest": "Si", "share": 0.3, "nitrogen": 0}, "what": "one periodic stack of amorphous Hf₀.₇Si₀.₃O₂ and InGaAs₂(001), with two interfaces", "formula": "Ga24Hf33In24As40O106Si14", "method": "A stack is periodic, with two abrupt interfaces on InGaAs₂(001), and has no native oxide, interlayer, hydrogen or fixed charge. Both of the channel's faces end in Ga and In. The insulator has just enough extra anions to take the electrons of the faces' cut bonds. The channel is an unstrained, ordered cell of eight atoms, and not a random alloy. The insulator was melted and quenched between the faces by the learned potential PET-MAD, with every mass set to 25 u, under restraints that keep the channel whole, its back bonds free of anions, the anions apart and the film unpolarised. Then r²SCAN relaxed it for up to about eight steps at one k-point, with the channel's inner planes held, and lined up the two sides by the potentials at their atoms. The insulator's edges are medians over 6 cells of the glass alone, which PET-MAD quenched and r²SCAN relaxed. They are from PBE0 with 1/ε∞ of exact exchange, in one snapshot of PET-MAD's zero-point and 300 K vibrations. The channel's edges are HSE06's at r²SCAN's lattice, with the valence edge raised as spin–orbit coupling raises r²SCAN's. The code is our DFT code, but for the channel's lattice and spin–orbit shift and the glass's ε∞, which are VASP's.", "check_against_measurements": {"summary": "This method failed its check, against internal photoemission from one group on 12 channels and photoemission from seven groups on silicon. Between channels, a change in the insulator's conduction edge over the channel's valence edge was 0.68 eV off (root mean square), where 0.5 was allowed and predicting no change gives 0.70. A change of insulator was 0.69 eV off for electrons, against 0.64, and 0.87 for holes, against 0.92. Without silica, both were about twice as far off as predicting no change. Against internal photoemission, the conduction edges of insulators other than silica lay 0.5 eV too low on silicon, on average, and 0.5 eV too high on germanium. Barriers for holes were 0.7 eV too high on average, and Al₂O₃'s and HfO₂'s on silicon 0.9 to 2.3 eV too high. Nine of the alloy channels weren't compared, SiGe among them. The channel's gap, which the barrier for electrons subtracts, is unchecked, as are the density, the permittivity and the bonds.", "properties": {}}, "caveats": ["The potential feels no long-range field, and it sets where the ions near the interface end up, and so the interface's dipole. Melting eight pairs again in r²SCAN moved their mean barriers by up to 0.7 eV, and the standard errors leave that out.", "A stack has a gap if r²SCAN gives it over 0.3 eV at its one k-point. The others are averaged in, and the mean is unsound if they are the majority.", "By our own rule, a cell is partly crystallised if its cations' strongest Bragg peak is over half a perfect crystal's. Glassy ones have 0.15 to 0.4 of it, and some lie between.", "The hybrid's gaps of these glasses can miss those of real films by about 2 eV either way. Silica's is 9.9 eV against a measured 8.9 (Afanas'ev and Stesmans, 2000)."], "against_photoemission": "This very pair wasn't compared. In the check's HfO₂ on InGaAs₂, the insulator's conduction edge over the channel's valence edge is within 0.1 eV of one group's measured value, and the barrier for holes is 0.55 eV above what follows from that group's gap of the insulator. This design may miss by another amount.", "this_stack": {"electron_barrier_ev": 3.614, "hole_barrier_ev": 2.767, "r2scan_gap_at_one_k_point_ev": 1.481}, "mean_of_all_stacks": {"electron_barrier_ev": 3.303, "hole_barrier_ev": 3.077, "percent_with_a_gap": 100.0}, "partly_crystallised": false, "strongest_bragg_peak_of_the_cations": 0.175, "mean_atom_of_the_channel_faces": {"bonds_to_insulator_anions": 2.125, "bonds_to_insulator_cations": 0.062, "bonds_along_the_face": 0.0, "share_with_under_four_bonds": 0.062}, "largest_force_left_ev_angstrom": 0.145, "quench_ps": 13.8, "structure_from_learned_potential": {"lattice_angstrom": [[11.782, 0.0, 0.0], [0.0, 11.782, 0.0], [0.0, 0.0, 32.066]], "sites_fractional": [["Ga", 0.0286, 0.0381, 0.4499], ["In", 0.2592, 0.2471, 0.4667], ["Ga", 0.9866, 0.504, 0.4609], ["In", 0.2665, 0.7764, 0.4581], ["Ga", 0.4773, 0.0112, 0.4455], ["In", 0.773, 0.3087, 0.4641], ["Ga", 0.5103, 0.516, 0.4532], ["In", 0.725, 0.7174, 0.4633], ["As", 0.1193, 0.3779, 0.4205], ["As", 0.3691, 0.1417, 0.4055], ["As", 0.1137, 0.8779, 0.4104], ["As", 0.3836, 0.6367, 0.4128], ["As", 0.6239, 0.3841, 0.4101], ["As", 0.8822, 0.1487, 0.4165], ["As", 0.6187, 0.8768, 0.4159], ["As", 0.8792, 0.6292, 0.4126], ["Ga", 0.0061, 0.2576, 0.3692], ["In", 0.247, 0.9991, 0.3642], ["Ga", 0.9976, 0.7512, 0.3668], ["In", 0.2484, 0.4985, 0.3697], ["Ga", 0.5047, 0.2559, 0.3661], ["In", 0.7561, 0.0056, 0.3698], ["Ga", 0.5052, 0.7566, 0.3672], ["In", 0.7552, 0.5054, 0.3647], ["As", 0.1151, 0.125, 0.3215], ["As", 0.385, 0.375, 0.3215], ["As", 0.1151, 0.625, 0.3215], ["As", 0.385, 0.875, 0.3215], ["As", 0.6151, 0.125, 0.3215], ["As", 0.885, 0.375, 0.3215], ["As", 0.6151, 0.625, 0.3215], ["As", 0.885, 0.875, 0.3215], ["Ga", 0.0, 0.0, 0.2756], ["In", 0.25, 0.25, 0.2756], ["Ga", 0.0, 0.5, 0.2756], ["In", 0.25, 0.75, 0.2756], ["Ga", 0.5, 0.0, 0.2756], ["In", 0.75, 0.25, 0.2756], ["Ga", 0.5, 0.5, 0.2756], ["In", 0.75, 0.75, 0.2756], ["As", 0.1151, 0.375, 0.2296], ["As", 0.385, 0.125, 0.2296], ["As", 0.1151, 0.875, 0.2296], ["As", 0.385, 0.625, 0.2296], ["As", 0.6151, 0.375, 0.2296], ["As", 0.885, 0.125, 0.2296], ["As", 0.6151, 0.875, 0.2296], ["As", 0.885, 0.625, 0.2296], ["Ga", 0.0, 0.25, 0.1837], ["In", 0.25, 0.0, 0.1837], ["Ga", 0.0, 0.75, 0.1837], ["In", 0.25, 0.5, 0.1837], ["Ga", 0.5, 0.25, 0.1837], ["In", 0.75, 0.0, 0.1837], ["Ga", 0.5, 0.75, 0.1837], ["In", 0.75, 0.5, 0.1837], ["As", 0.1151, 0.125, 0.1378], ["As", 0.385, 0.375, 0.1378], ["As", 0.1151, 0.625, 0.1378], ["As", 0.385, 0.875, 0.1378], ["As", 0.6151, 0.125, 0.1378], ["As", 0.885, 0.375, 0.1378], ["As", 0.6151, 0.625, 0.1378], ["As", 0.885, 0.875, 0.1378], ["Ga", 0.9972, 0.9979, 0.0926], ["In", 0.2526, 0.2491, 0.0916], ["Ga", 0.0023, 0.4963, 0.0918], ["In", 0.2716, 0.7309, 0.0945], ["Ga", 0.5009, 0.9956, 0.0919], ["In", 0.7572, 0.2423, 0.0918], ["Ga", 0.5008, 0.4951, 0.0896], ["In", 0.7576, 0.7454, 0.0904], ["As", 0.1176, 0.3744, 0.0451], ["As", 0.3794, 0.1095, 0.0472], ["As", 0.1205, 0.8552, 0.0584], ["As", 0.4071, 0.632, 0.0415], ["As", 0.6114, 0.3518, 0.0462], ["As", 0.8828, 0.1155, 0.0426], ["As", 0.6291, 0.8767, 0.0401], ["As", 0.8937, 0.6199, 0.0425], ["Ga", 0.0272, 0.22, 0.0025], ["In", 0.2325, 0.9768, 0.0091], ["Ga", 0.0326, 0.746, 0.0028], ["In", 0.2354, 0.5333, 0.0071], ["Ga", 0.4812, 0.2309, 0.9985], ["In", 0.725, 0.0258, 0.9892], ["Ga", 0.591, 0.7281, 0.9886], ["In", 0.7509, 0.48, 0.0069], ["O", 0.5045, 0.1962, 0.5705], ["Hf", 0.0934, 0.727, 0.7327], ["Si", 0.7847, 0.0103, 0.6053], ["O", 0.7575, 0.4605, 0.7988], ["Hf", 0.5388, 0.6871, 0.8128], ["O", 0.7602, 0.0087, 0.4959], ["O", 0.8201, 0.7764, 0.8288], ["Hf", 0.2237, 0.1027, 0.9265], ["O", 0.7171, 0.1809, 0.6781], ["O", 0.1754, 0.8108, 0.5121], ["O", 0.6333, 0.673, 0.8635], ["Hf", 0.05, 0.3087, 0.9056], ["O", 0.0395, 0.6156, 0.6947], ["Hf", 0.096, 0.0713, 0.8406], ["O", 0.6989, 0.9377, 0.6339], ["Hf", 0.7417, 0.4579, 0.6604], ["Hf", 0.5084, 0.6678, 0.7119], ["O", 0.3851, 0.9135, 0.4792], ["O", 0.9682, 0.2328, 0.7317], ["Hf", 0.069, 0.0109, 0.6211], ["O", 0.1327, 0.6588, 0.9719], ["O", 0.8678, 0.348, 0.651], ["Si", 0.6708, 0.167, 0.727], ["O", 0.5919, 0.432, 0.889], ["O", 0.8947, 0.0748, 0.6248], ["Si", 0.3116, 0.7148, 0.7955], ["Hf", 0.3271, 0.1531, 0.5823], ["O", 0.901, 0.3755, 0.8745], ["O", 0.0658, 0.8998, 0.5724], ["Hf", 0.9619, 0.9602, 0.9267], ["O", 0.4915, 0.8435, 0.8342], ["Si", 0.4989, 0.1046, 0.9225], ["O", 0.2179, 0.9891, 0.6481], ["O", 0.9274, 0.168, 0.8245], ["O", 0.4762, 0.3251, 0.8265], ["O", 0.8359, 0.597, 0.6425], ["Si", 0.7135, 0.5162, 0.7566], ["Hf", 0.5242, 0.6321, 0.5575], ["O", 0.2563, 0.9506, 0.946], ["O", 0.3257, 0.2446, 0.5293], ["Si", 0.2856, 0.8897, 0.6731], ["O", 0.6917, 0.2765, 0.8414], ["Hf", 0.9069, 0.202, 0.6749], ["O", 0.8244, 0.5916, 0.8911], ["O", 0.4004, 0.3536, 0.9783], ["Si", 0.9105, 0.9009, 0.6926], ["Hf", 0.6341, 0.0916, 0.5252], ["O", 0.2737, 0.5011, 0.9434], ["O", 0.4288, 0.763, 0.5352], ["O", 0.5491, 0.9512, 0.5399], ["Hf", 0.6641, 0.5675, 0.9134], ["Hf", 0.9881, 0.8023, 0.8432], ["O", 0.3767, 0.6163, 0.6822], ["O", 0.7931, 0.9831, 0.9326], ["O", 0.0989, 0.4033, 0.6353], ["O", 0.7675, 0.1869, 0.7623], ["O", 0.9991, 0.951, 0.8081], ["O", 0.2001, 0.2928, 0.9381], ["O", 0.3802, 0.1566, 0.9412], ["Hf", 0.1212, 0.2855, 0.76], ["O", 0.7981, 0.8213, 0.6934], ["O", 0.5464, 0.1991, 0.8908], ["O", 0.5804, 0.5686, 0.762], ["Hf", 0.0425, 0.5623, 0.6357], ["O", 0.662, 0.266, 0.5138], ["O", 0.257, 0.0381, 0.8663], ["O", 0.1831, 0.3029, 0.7032], ["O", 0.1609, 0.1021, 0.5735], ["Si", 0.8566, 0.9313, 0.5175], ["Hf", 0.3499, 0.8842, 0.8727], ["O", 0.4975, 0.1012, 0.644], ["O", 0.2059, 0.8276, 0.7073], ["O", 0.6482, 0.7563, 0.9357], ["O", 0.4754, 0.9802, 0.9047], ["O", 0.8983, 0.8188, 0.8985], ["Hf", 0.8376, 0.3175, 0.8159], ["O", 0.368, 0.3591, 0.8919], ["Hf", 0.1783, 0.6197, 0.91], ["O", 0.6505, 0.6973, 0.5892], ["O", 0.0669, 0.1825, 0.6492], ["O", 0.9815, 0.9806, 0.5035], ["O", 0.4127, 0.7333, 0.7604], ["O", 0.9689, 0.8476, 0.7349], ["O", 0.1562, 0.2518, 0.8531], ["Si", 0.4273, 0.8974, 0.5291], ["O", 0.864, 0.7945, 0.5069], ["O", 0.4227, 0.3925, 0.4723], ["O", 0.0731, 0.6617, 0.8617], ["O", 0.2875, 0.7428, 0.9001], ["O", 0.963, 0.2727, 0.9552], ["O", 0.0498, 0.1218, 0.9026], ["O", 0.1978, 0.6189, 0.6305], ["Hf", 0.7325, 0.8243, 0.8853], ["O", 0.0719, 0.9208, 0.8792], ["O", 0.7214, 0.423, 0.7198], ["O", 0.6379, 0.7904, 0.7735], ["O", 0.267, 0.8277, 0.8188], ["Hf", 0.4946, 0.3209, 0.5218], ["O", 0.5777, 0.1225, 0.9665], ["O", 0.9918, 0.6904, 0.7871], ["O", 0.8984, 0.0349, 0.7053], ["O", 0.9917, 0.8738, 0.9753], ["Si", 0.1597, 0.2906, 0.6534], ["O", 0.1298, 0.1099, 0.9834], ["O", 0.5699, 0.7965, 0.6777], ["O", 0.0068, 0.6426, 0.5818], ["O", 0.2718, 0.2534, 0.6262], ["O", 0.5576, 0.2432, 0.733], ["Hf", 0.4568, 0.2121, 0.7807], ["O", 0.886, 0.4169, 0.4881], ["O", 0.2011, 0.6497, 0.7753], ["Hf", 0.7146, 0.7234, 0.6457], ["Hf", 0.1622, 0.9793, 0.5295], ["Hf", 0.6087, 0.2117, 0.6233], ["Hf", 0.0256, 0.7326, 0.5333], ["O", 0.7872, 0.6263, 0.744], ["Hf", 0.5537, 0.9674, 0.6771], ["Hf", 0.0892, 0.5389, 0.8112], ["O", 0.6237, 0.3731, 0.6291], ["O", 0.6227, 0.0335, 0.7284], ["Si", 0.3262, 0.6592, 0.637], ["O", 0.9919, 0.8841, 0.6536], ["O", 0.8311, 0.9336, 0.5673], ["Si", 0.3192, 0.3691, 0.938], ["O", 0.6191, 0.5774, 0.9764], ["O", 0.0511, 0.6166, 0.4922], ["O", 0.3319, 0.9803, 0.5529], ["O", 0.6869, 0.9575, 0.8551], ["O", 0.5199, 0.1232, 0.4826], ["O", 0.7128, 0.118, 0.5852], ["O", 0.7885, 0.9555, 0.7759], ["Si", 0.8875, 0.481, 0.9095], ["O", 0.518, 0.4624, 0.5486], ["O", 0.3822, 0.6278, 0.8261], ["O", 0.2054, 0.4308, 0.7866], ["O", 0.6294, 0.5956, 0.6731], ["O", 0.0193, 0.4862, 0.9236], ["O", 0.5006, 0.0681, 0.8011], ["O", 0.2946, 0.2413, 0.7843], ["O", 0.9955, 0.4012, 0.7941], ["O", 0.596, 0.6145, 0.4896], ["Si", 0.5761, 0.3122, 0.8643], ["Hf", 0.2841, 0.3563, 0.8371], ["Hf", 0.8202, 0.778, 0.7656], ["O", 0.1023, 0.1215, 0.7789], ["Hf", 0.9181, 0.0748, 0.7705], ["O", 0.7877, 0.4507, 0.9438], ["O", 0.3288, 0.7985, 0.6382], ["O", 0.4111, 0.6154, 0.6015], ["Hf", 0.6217, 0.9506, 0.7997], ["O", 0.1588, 0.0889, 0.4788], ["O", 0.1814, 0.4827, 0.8633], ["O", 0.3971, 0.9425, 0.6953]]}, "structure_after_r2scan": {"lattice_angstrom": [[11.782, 0.0, 0.0], [0.0, 11.782, 0.0], [0.0, 0.0, 32.066]], "sites_fractional": [["Ga", 0.0265, 0.0359, 0.4498], ["In", 0.2573, 0.2473, 0.4669], ["Ga", 0.9824, 0.5052, 0.4609], ["In", 0.267, 0.7744, 0.4606], ["Ga", 0.4738, 0.0132, 0.4461], ["In", 0.77, 0.3065, 0.4648], ["Ga", 0.5076, 0.5144, 0.4541], ["In", 0.7213, 0.7176, 0.4639], ["As", 0.1163, 0.3775, 0.4209], ["As", 0.3664, 0.1429, 0.4054], ["As", 0.1131, 0.8742, 0.4119], ["As", 0.3819, 0.6365, 0.4135], ["As", 0.6213, 0.3827, 0.4107], ["As", 0.8808, 0.1485, 0.4165], ["As", 0.6156, 0.8771, 0.4167], ["As", 0.8766, 0.6324, 0.4129], ["Ga", 0.0051, 0.2573, 0.3692], ["In", 0.245, 0.9966, 0.365], ["Ga", 0.9969, 0.7509, 0.3669], ["In", 0.2474, 0.4976, 0.3704], ["Ga", 0.504, 0.2551, 0.3663], ["In", 0.7546, 0.0041, 0.3705], ["Ga", 0.504, 0.7561, 0.3676], ["In", 0.7541, 0.5043, 0.3655], ["As", 0.1151, 0.125, 0.3215], ["As", 0.385, 0.375, 0.3215], ["As", 0.1151, 0.625, 0.3215], ["As", 0.385, 0.875, 0.3215], ["As", 0.6151, 0.125, 0.3215], ["As", 0.885, 0.375, 0.3215], ["As", 0.6151, 0.625, 0.3215], ["As", 0.885, 0.875, 0.3215], ["Ga", 0.0, 0.0, 0.2756], ["In", 0.25, 0.25, 0.2756], ["Ga", 0.0, 0.5, 0.2756], ["In", 0.25, 0.75, 0.2756], ["Ga", 0.5, 0.0, 0.2756], ["In", 0.75, 0.25, 0.2756], ["Ga", 0.5, 0.5, 0.2756], ["In", 0.75, 0.75, 0.2756], ["As", 0.1151, 0.375, 0.2296], ["As", 0.385, 0.125, 0.2296], ["As", 0.1151, 0.875, 0.2296], ["As", 0.385, 0.625, 0.2296], ["As", 0.6151, 0.375, 0.2296], ["As", 0.885, 0.125, 0.2296], ["As", 0.6151, 0.875, 0.2296], ["As", 0.885, 0.625, 0.2296], ["Ga", 0.0, 0.25, 0.1837], ["In", 0.25, 0.0, 0.1837], ["Ga", 0.0, 0.75, 0.1837], ["In", 0.25, 0.5, 0.1837], ["Ga", 0.5, 0.25, 0.1837], ["In", 0.75, 0.0, 0.1837], ["Ga", 0.5, 0.75, 0.1837], ["In", 0.75, 0.5, 0.1837], ["As", 0.1151, 0.125, 0.1378], ["As", 0.385, 0.375, 0.1378], ["As", 0.1151, 0.625, 0.1378], ["As", 0.385, 0.875, 0.1378], ["As", 0.6151, 0.125, 0.1378], ["As", 0.885, 0.375, 0.1378], ["As", 0.6151, 0.625, 0.1378], ["As", 0.885, 0.875, 0.1378], ["Ga", 0.9978, 0.9973, 0.0927], ["In", 0.2526, 0.249, 0.0914], ["Ga", 0.0024, 0.4954, 0.0915], ["In", 0.2725, 0.7308, 0.0946], ["Ga", 0.5016, 0.9948, 0.0918], ["In", 0.7556, 0.2433, 0.0916], ["Ga", 0.5018, 0.4939, 0.0892], ["In", 0.7572, 0.7458, 0.0901], ["As", 0.1174, 0.3733, 0.0445], ["As", 0.3757, 0.1047, 0.0473], ["As", 0.1191, 0.8531, 0.0591], ["As", 0.4087, 0.6327, 0.0412], ["As", 0.6056, 0.3471, 0.0454], ["As", 0.8832, 0.1142, 0.0431], ["As", 0.6269, 0.8762, 0.0405], ["As", 0.8909, 0.6172, 0.0423], ["Ga", 0.0269, 0.2173, 0.002], ["In", 0.2292, 0.9719, 0.0079], ["Ga", 0.0301, 0.7439, 0.0038], ["In", 0.236, 0.5334, 0.0076], ["Ga", 0.472, 0.2248, 0.9972], ["In", 0.726, 0.0249, 0.9901], ["Ga", 0.5863, 0.7262, 0.9897], ["In", 0.7452, 0.4773, 0.0073], ["O", 0.4979, 0.2002, 0.5721], ["Hf", 0.0886, 0.7275, 0.7335], ["Si", 0.7793, 0.0127, 0.6062], ["O", 0.749, 0.4591, 0.8008], ["Hf", 0.5339, 0.6895, 0.8148], ["O", 0.7549, 0.007, 0.4959], ["O", 0.8204, 0.7774, 0.8307], ["Hf", 0.223, 0.1052, 0.9265], ["O", 0.7146, 0.1828, 0.6791], ["O", 0.1723, 0.8104, 0.5136], ["O", 0.6292, 0.6745, 0.8653], ["Hf", 0.0444, 0.308, 0.9055], ["O", 0.0342, 0.6159, 0.6958], ["Hf", 0.0942, 0.0729, 0.8406], ["O", 0.6948, 0.9394, 0.6351], ["Hf", 0.7394, 0.46, 0.6623], ["Hf", 0.5027, 0.6673, 0.7133], ["O", 0.3825, 0.9147, 0.4796], ["O", 0.9637, 0.2336, 0.7331], ["Hf", 0.0633, 0.0116, 0.6218], ["O", 0.1305, 0.6576, 0.973], ["O", 0.8685, 0.3528, 0.6541], ["Si", 0.6673, 0.1687, 0.7279], ["O", 0.587, 0.4311, 0.8898], ["O", 0.8891, 0.077, 0.6257], ["Si", 0.3067, 0.7162, 0.7965], ["Hf", 0.3211, 0.1536, 0.5822], ["O", 0.8972, 0.3775, 0.8753], ["O", 0.0585, 0.9006, 0.5728], ["Hf", 0.9651, 0.9608, 0.9279], ["O", 0.4839, 0.845, 0.8357], ["Si", 0.4984, 0.1022, 0.9239], ["O", 0.211, 0.9877, 0.6491], ["O", 0.9258, 0.1697, 0.8251], ["O", 0.4754, 0.3241, 0.8269], ["O", 0.8312, 0.5997, 0.6436], ["Si", 0.7074, 0.5177, 0.7586], ["Hf", 0.5188, 0.6336, 0.5584], ["O", 0.2545, 0.9502, 0.9443], ["O", 0.3204, 0.2453, 0.5296], ["Si", 0.281, 0.8911, 0.6747], ["O", 0.6908, 0.274, 0.8439], ["Hf", 0.9031, 0.2038, 0.6762], ["O", 0.8207, 0.5941, 0.8921], ["O", 0.3949, 0.3527, 0.9792], ["Si", 0.905, 0.9015, 0.6937], ["Hf", 0.6312, 0.091, 0.5258], ["O", 0.2719, 0.5011, 0.9439], ["O", 0.4232, 0.7639, 0.535], ["O", 0.5443, 0.9524, 0.5412], ["Hf", 0.6597, 0.5666, 0.9143], ["Hf", 0.9895, 0.8035, 0.8441], ["O", 0.373, 0.6146, 0.6828], ["O", 0.7966, 0.9806, 0.9343], ["O", 0.0972, 0.4046, 0.6361], ["O", 0.7633, 0.1887, 0.7635], ["O", 0.995, 0.9525, 0.8091], ["O", 0.1956, 0.2922, 0.9391], ["O", 0.3809, 0.1538, 0.9449], ["Hf", 0.117, 0.2865, 0.7607], ["O", 0.7923, 0.8225, 0.6951], ["O", 0.5405, 0.1991, 0.8923], ["O", 0.575, 0.5697, 0.7638], ["Hf", 0.0382, 0.5624, 0.6367], ["O", 0.6582, 0.2655, 0.5145], ["O", 0.2562, 0.0429, 0.8669], ["O", 0.1796, 0.3023, 0.7039], ["O", 0.1554, 0.1013, 0.574], ["Si", 0.8518, 0.931, 0.518], ["Hf", 0.3424, 0.8846, 0.8749], ["O", 0.4949, 0.1022, 0.6462], ["O", 0.2012, 0.8283, 0.7086], ["O", 0.6513, 0.755, 0.9382], ["O", 0.4711, 0.9786, 0.9063], ["O", 0.9025, 0.8197, 0.8997], ["Hf", 0.8331, 0.3178, 0.8165], ["O", 0.3624, 0.3542, 0.8927], ["Hf", 0.1748, 0.6185, 0.9109], ["O", 0.6435, 0.6985, 0.5907], ["O", 0.0623, 0.1838, 0.6499], ["O", 0.9766, 0.9793, 0.5033], ["O", 0.4083, 0.7361, 0.7617], ["O", 0.9644, 0.8485, 0.7357], ["O", 0.1516, 0.2536, 0.8534], ["Si", 0.4225, 0.899, 0.5297], ["O", 0.8582, 0.7939, 0.5082], ["O", 0.4188, 0.3906, 0.4727], ["O", 0.0715, 0.6618, 0.8628], ["O", 0.2856, 0.7403, 0.9018], ["O", 0.9598, 0.2721, 0.9557], ["O", 0.0485, 0.1224, 0.903], ["O", 0.1922, 0.6225, 0.632], ["Hf", 0.7355, 0.8214, 0.8874], ["O", 0.0749, 0.9217, 0.8796], ["O", 0.718, 0.4254, 0.7216], ["O", 0.6343, 0.7929, 0.7765], ["O", 0.2599, 0.8272, 0.8209], ["Hf", 0.491, 0.3213, 0.5228], ["O", 0.5787, 0.1189, 0.9672], ["O", 0.9896, 0.693, 0.7882], ["O", 0.8939, 0.0354, 0.7066], ["O", 0.9955, 0.8738, 0.9764], ["Si", 0.1561, 0.2908, 0.6541], ["O", 0.1251, 0.104, 0.9827], ["O", 0.5646, 0.7968, 0.68], ["O", 0.0032, 0.6412, 0.5823], ["O", 0.2675, 0.2527, 0.6268], ["O", 0.5548, 0.2461, 0.7338], ["Hf", 0.4528, 0.2132, 0.7808], ["O", 0.8796, 0.4196, 0.4877], ["O", 0.1975, 0.6505, 0.7758], ["Hf", 0.709, 0.7244, 0.6473], ["Hf", 0.1553, 0.9796, 0.5299], ["Hf", 0.6027, 0.2137, 0.6244], ["Hf", 0.0217, 0.7321, 0.5342], ["O", 0.7824, 0.6279, 0.7473], ["Hf", 0.5492, 0.968, 0.6788], ["Hf", 0.0854, 0.5396, 0.8121], ["O", 0.6228, 0.3743, 0.6308], ["O", 0.6182, 0.0356, 0.7295], ["Si", 0.3216, 0.6604, 0.6381], ["O", 0.9846, 0.8851, 0.654], ["O", 0.8254, 0.9379, 0.5676], ["Si", 0.3143, 0.3689, 0.9387], ["O", 0.614, 0.5751, 0.9775], ["O", 0.0467, 0.6174, 0.4925], ["O", 0.3266, 0.981, 0.5533], ["O", 0.683, 0.9532, 0.858], ["O", 0.5154, 0.1232, 0.484], ["O", 0.7063, 0.1197, 0.5863], ["O", 0.7829, 0.958, 0.7784], ["Si", 0.8844, 0.4832, 0.9102], ["O", 0.5147, 0.4643, 0.5485], ["O", 0.3772, 0.6283, 0.8268], ["O", 0.2004, 0.432, 0.7869], ["O", 0.6267, 0.5968, 0.6754], ["O", 0.0161, 0.4873, 0.9245], ["O", 0.4999, 0.0735, 0.8035], ["O", 0.2906, 0.243, 0.7854], ["O", 0.9903, 0.4034, 0.7952], ["O", 0.5914, 0.6155, 0.4899], ["Si", 0.5732, 0.3106, 0.8653], ["Hf", 0.2808, 0.357, 0.8374], ["Hf", 0.8159, 0.7804, 0.7678], ["O", 0.1001, 0.1218, 0.7793], ["Hf", 0.9137, 0.075, 0.7716], ["O", 0.7846, 0.4516, 0.9443], ["O", 0.3263, 0.7997, 0.6402], ["O", 0.4042, 0.6175, 0.6016], ["Hf", 0.6171, 0.9522, 0.803], ["O", 0.1545, 0.0895, 0.4791], ["O", 0.1781, 0.4819, 0.8639], ["O", 0.3919, 0.9454, 0.6969]]}, "definitions": "The barrier for holes is the channel's valence edge less the insulator's, and that for electrons is the insulator's conduction edge less the channel's. By our own rule, the glass's valence edge passes over one filled level for every 20 anions, which in oxides usually puts it 0.2 to 0.7 eV under the highest, and with nitrogen can put it further. Its conduction edge passes over up to as many empty levels that are spread over fewer than ten atoms.", "run_times": ["r²SCAN and HSE06 on the channel's crystal in our DFT code (8 atoms): 279 s on 16 vCPUs (AMD EPYC).", "melt, quench and vibrations of the glass with PET-MAD, 6 runs (102 atoms): 1,969 to 2,621 s each on 4 vCPUs (AMD EPYC).", "r²SCAN relaxation of the glass in our DFT code, 6 runs (102 atoms): 174 to 953 s each on 16 vCPUs (AMD EPYC, Intel Xeon).", "levels of the glass in our DFT code, once with HSE06 and twice with dielectric-dependent PBE0, 6 runs (102 atoms): 341 to 704 s each on 16 vCPUs (AMD EPYC, Intel Xeon).", "melt and quench of the insulator on the channel with PET-MAD, 10 runs (241 atoms): 587 to 2,357 s each on 16 vCPUs (AMD EPYC, Intel Xeon).", "r²SCAN relaxation of the stack in our DFT code, 10 runs (241 atoms): 244 to 782 s each on 16 vCPUs (AMD EPYC, Intel Xeon)."]}